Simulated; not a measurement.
{"formula": "CeCmV2O8", "space_group": "I-4m2", "property": "effective masses", "method": {"name": "r²SCAN+U without spin–orbit coupling or phonons, as the bare bands' conductivity masses, averaged over each edge's carriers at 300 K", "program": "The DFT code and BoltzTraP2 26.3.1"}, "notes": ["A carrier's mass is the harmonic mean over directions.", "The distance to the next band is the least at one k-point, among the states within 0.1 eV of the edge.", "A density-of-states mass is that of one band with both spins which would hold as many carriers.", "The moments are held in their order, which a real crystal may have lost at 300 K. Another order, even of nearly the same energy, can halve or double a heavy mass.", "Values are capped at 50 mₑ. A heavier mass is only rough, and the interpolation's noise can make it far too light.", "These masses can depend strongly on the U, and with the same U two codes differed by a quarter in one of our tests. Real carriers in such a crystal may hop as small polarons, which are left out.", "In reality an actinide's 5f bands are much changed by spin–orbit coupling and by correlation, which are left out, so the figures for any edge that is made of them are only a rough guide.", "The remaining notes are on the crystal's structure and ground state.", "Nearly all the compounds of Cm from which the hull is built are copies of like elements' compounds, so a missing competing phase is likelier than usual.", "In our tests on UO₂, CeO₂ and CeF₃, the gap in r²SCAN+U was about 1 to 3 eV too narrow (against the measured gaps in Chen and Kaltsoyannis, J. Phys. Chem. C 126, 11426, 2022; Lukens et al., Chemical Science, 2023; and Itoh et al., Journal of Luminescence, 2009).", "r²SCAN+U can choose the wrong magnetic order, or give one to a crystal that really has none."], "caution": "Some of these results are doubtful; see the notes after them.", "structure": {"cell": {"a": 7.346, "c": 6.464}, "sites": [["Ce", "2a", 0, 0, 0], ["Cm", "2c", 0, 0.5, 0.25], ["V", "2b", 0, 0, 0.5], ["V", "2d", 0, 0.5, 0.75], ["O", "8i", 0.1809, 0, 0.6673], ["O", "8i", 0.3214, 0, 0.0801]], "relaxed_in": "r²SCAN+U (U = 1 eV on Ce and 1 eV on V)", "starting_structure": "a guess, made by putting other elements into another crystal's structure, with its cell estimated from like compounds, by learned potentials and a fit to DFT's volumes"}, "values": {"electron_mass_mₑ": 1.0, "electron_masses_by_direction_mₑ": {"in the ab plane": 1.3, "along c": 0.71}, "electron_density_of_states_mass_mₑ": 0.64, "effective_density_of_conduction_states_at_300_K_per_cm3": 1.3e+19, "conduction_bottom_at": "Γ", "distance_to_the_next_conduction_band_of_its_spin_eV": 0.66, "distance_to_the_conduction_bottom_of_the_other_spin_eV": 0.19, "hole_mass_mₑ": 19, "hole_masses_by_direction_mₑ": {"in the ab plane": "over 50", "along c": 6.5}, "hole_density_of_states_mass_mₑ": 16, "effective_density_of_valence_states_at_300_K_per_cm3": 1.6e+21, "valence_top_at": "Γ", "distance_to_the_next_valence_band_of_its_spin_eV": 2.34, "distance_to_the_valence_top_of_the_other_spin_eV": "over 3"}, "ground_state": {"method": "r²SCAN+U", "program": "dft", "energy_above_hull_meV_per_atom": 2, "magnetic_order": "ferromagnetic", "kind_of_order_is_decided_in_this_method": false}, "notes_on_the_results": {"notes": ["Holes, whose edge lies at Γ: 810 mₑ in the ab plane and 6.54 along c, with a harmonic mean of 19.3. Their density-of-states mass, that of one band with both spins which would hold as many carriers as all their valleys do, is 16.1 mₑ. At the edge's own wavevector, the next band of its spin lies 2.35 eV lower. Among the states within 0.1 eV of the edge, that vertical distance falls to about 2.34 eV. The other spin's edge lies about 3.07 eV lower.", "The gap of these bands, 0.33 eV, is well under HSE06's, 1.86, so their edges may be other states than the real ones, or have other shapes.", "The conduction band may be cerium's 4f, which r²SCAN misplaces.", "The remaining notes are on the crystal's structure and ground state.", "The magnetic order is undecided, since the lowest states are too close to rank with confidence.", "The gap depends on the order: in r²SCAN+U and on the same k-points, another state, with opposed spins and no net moment, has a gap that is 0.09 eV wider."], "on_the_method": {"known_error": "We have no test on magnets or on bands as narrow as its holes', whose masses depend strongly on the functional and the U, and whose real carriers often hop as small polarons."}}, "run_times": {"this_property": ["r²SCAN+U single point with band energies, 5 runs (12 atoms, 256 k-points, spin-polarised): from 34 s (bands at 320 k-points) to 64 s (bands at 70 k-points) on 16 vCPUs, summing to 4.1 min.", "BoltzTraP2, band interpolation and Boltzmann transport (12 atoms, 3 bands, 130 irreducible k-points): 4 s on 4 vCPUs (AMD EPYC).", "Together these used 66 vCPU-minutes."]}}